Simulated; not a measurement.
{"material": "amorphous Si₅₆La₃₆Ti₈ oxide", "nominal_atomic_percent": {"La": 12.77, "O": 64.54, "Si": 19.86, "Ti": 2.84}, "how_its_cells_were_made": "The learned potential PET-MAD-S 1.6 cooled 6 melts of about 100 atoms (starting temperature 3900 to 4300 K) at 85 to 95 K/ps, with its pressure corrected to DFT's, to 45% of their starting temperature, and then to 300 K in a few ps. VASP, in r²SCAN+rVV10 without spin, then relaxed each glass's atoms and volume at 0 K. Springs kept the hot anions from pairing. So fast a quench leaves more disorder than a real glass has, and the composition may really crystallise or unmix.", "cell": "Number 5 of 6. One cell's values scatter about the glass's.", "atoms_in_the_cell": {"La": 12, "O": 64, "Si": 20, "Ti": 3}, "structure": {"method": "A learned potential's quench, last relaxed in r²SCAN+rVV10 by our DFT code.", "cubic_cell_side_angstrom": 11.262, "positions_angstrom": {"La": [[2.45, 9.43, 7.24], [3.43, 4.41, 9.15], [9.63, 8.27, 7.37], [5.77, 6.85, 7.06], [7.63, 0.69, 7.87], [1.68, 3.2, 2.42], [0.12, 5.92, 10.63], [10.07, 0.11, 1.82], [0.45, 1.87, 6.76], [6.8, 3.57, 0.04], [7.42, 7.53, 2.04], [6.16, 1.06, 3.8]], "O": [[8.35, 3.86, 1.79], [9.72, 8.57, 1.15], [1.23, 5.37, 3.88], [2.33, 2.88, 0.1], [6.51, 1.26, 1.35], [3.53, 4.66, 4.73], [9.51, 1.73, 0.29], [2.31, 6.54, 10.4], [7.3, 9.28, 3.58], [10.86, 2.24, 2.4], [8.02, 2.42, 9.51], [9.09, 9.99, 5.49], [0.67, 7.29, 2.11], [1.79, 5.33, 6.56], [0.11, 4.64, 1.37], [3.75, 0.62, 10.85], [3.05, 9.76, 1.5], [4.24, 8.58, 5.67], [4.85, 8.4, 2.8], [10.83, 3.94, 6.91], [10.63, 10.41, 10.75], [1.87, 0.73, 1.51], [9.41, 1.18, 6.35], [6.19, 0.21, 10.15], [1.93, 10.43, 3.73], [1.5, 3.06, 4.95], [5.57, 5.81, 2.16], [10.07, 3.83, 10.48], [4.61, 2.05, 6.0], [7.44, 8.26, 6.14], [2.75, 7.44, 3.84], [4.67, 4.87, 11.14], [7.63, 6.83, 8.45], [9.38, 7.05, 3.18], [8.71, 9.9, 8.9], [9.59, 7.54, 9.92], [0.32, 10.45, 8.16], [0.65, 9.03, 5.72], [2.92, 8.99, 9.4], [1.08, 4.59, 8.96], [11.08, 0.18, 4.69], [11.05, 6.54, 7.83], [6.12, 3.61, 4.69], [4.53, 0.53, 8.2], [4.36, 6.85, 8.88], [7.81, 5.69, 10.98], [6.68, 10.87, 5.65], [10.34, 1.32, 9.07], [4.06, 0.53, 3.05], [7.01, 2.52, 6.84], [1.31, 0.73, 10.12], [5.17, 4.52, 7.11], [4.34, 7.89, 0.18], [2.82, 5.77, 1.8], [8.12, 10.61, 0.48], [5.1, 2.61, 9.71], [5.31, 6.56, 4.56], [8.64, 0.67, 3.73], [7.41, 8.22, 10.85], [10.87, 9.35, 3.26], [2.71, 2.5, 7.83], [2.56, 0.33, 6.44], [5.69, 9.99, 1.06], [4.31, 3.78, 2.34]], "Si": [[2.32, 1.29, 11.23], [4.28, 7.83, 4.25], [9.52, 2.37, 10.05], [4.83, 1.05, 9.73], [3.46, 7.61, 10.03], [6.61, 11.19, 0.47], [3.58, 1.38, 7.1], [0.02, 11.24, 9.52], [10.46, 7.97, 2.46], [0.44, 5.1, 7.56], [8.0, 6.93, 10.01], [1.96, 4.58, 5.15], [1.85, 6.51, 2.89], [7.49, 9.54, 5.15], [9.46, 0.27, 5.05], [2.8, 11.02, 2.51], [4.44, 9.01, 1.33], [4.3, 5.14, 1.38], [5.73, 3.25, 6.3], [0.56, 9.97, 4.45]], "Ti": [[5.06, 4.81, 3.83], [9.01, 9.33, 10.59], [9.97, 3.43, 1.29]]}}, "density": {"method": "The volume that VASP's r²SCAN+rVV10 gave after the learned potential's quench.", "known_error": "It was 4% from the measured density (root mean square) in 45 oxide glasses and dense films.", "g_per_cm3": 3.95}, "thermal_conductivity": {"method": "Calculated by the harmonic theory of Allen and Feldman, in r²SCAN+rVV10 without spin, by our plane-wave PAW DFT code. That relaxed the cell's atoms again at its volume, to 0.003 eV/Å, and found its force constants by perturbation theory, at 500 eV and Γ. They were interpolated to 4×4×4 wavevectors, with the long-ranged forces of the Born charges. A mode's diffusivity sums its couplings to the others by the heat flux, and we gave that sum's delta function a Gaussian's standard deviation of 1.3 meV, which is four spacings of the lower half of the modes. The modes have Bose–Einstein statistics, and the structure is frozen at every temperature. Anharmonicity, the long free paths of sound waves, any electrons' heat and a film's interfaces are left out.", "known_error": "It usually reads low, and it failed its check on films. For about 55 bulk oxide glasses at room temperature, it gave a median 0.8 of the measured value, and 0.65 to 1.1 for eight in ten. About a quarter of those were measured as diffusivities, which we multiplied by our own heat capacities. For 19 oxide and nitride films the median was 0.8 too, but that range was 0.5 to 1.6, and it predicted the changes between one laboratory's films no better than assuming none. In–Zn and In–Ga–Zn oxides read 0.45 to 0.75, and no oxide of Hf or Zr could be checked. Other temperatures are nearly unchecked, and the cold values can be much lower still, as Si₃N₄'s was at 100 K.", "cautions": ["Some of these results are doubtful; see the notes after them."], "at_300_k_w_per_m_k": 0.605, "along_x_y_and_z_at_300_k_w_per_m_k": [0.619, 0.576, 0.621], "by_temperature_w_per_m_k": {"100 K": 0.356, "150 K": 0.455, "200 K": 0.522, "250 K": 0.57, "300 K": 0.605, "400 K": 0.654, "500 K": 0.685, "600 K": 0.705}, "notes_on_the_results": {"cautions": ["In this cell, some interpolated modes away from Γ are imaginary, and are left out."]}}, "dielectric_response": {"method": "Perturbation theory in r²SCAN+rVV10 by our DFT code, on a shifted 2×2×2 mesh, with the ions' part from the harmonic modes at Γ. One soft mode can dominate that part in a cell.", "known_error": "These weren't themselves checked against measurements. In 356 oxide cells both constants were a median 2% above those of a method in VASP, whose static constant erred by about 25% against measured oxides. That one was 1.6 to 1.8 times too high for five of nine films with much La or Zr, and only 0.4 to 0.6 of the four highest measured constants, those of Nb₂O₅, SrTa₂O₆, LaLuO₃ and a bismuth borate.", "electronic_dielectric_constant": 3.05, "static_dielectric_constant": 11.8, "mean_born_charges_e": {"La": 4.04, "O": -1.96, "Si": 3.25, "Ti": 3.93}}, "run_times": ["r²SCAN+rVV10 relaxation, perturbation theory with a field and Allen–Feldman sums in our DFT code (99 atoms): 612 s on 16 vCPUs (AMD EPYC)."]}